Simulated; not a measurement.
{"material": "amorphous Zr₈₃Ba₁₇ oxide", "nominal_atomic_percent": {"Ba": 6.01, "O": 64.66, "Zr": 29.33}, "how_its_cells_were_made": "The learned potential PET-MAD-S 1.6 cooled 6 melts of about 99 atoms (starting temperature 3700 to 4200 K) at 82 to 91 K/ps, with its pressure corrected to DFT's, to 45% of their starting temperature, and then to 300 K in a few ps. VASP, in r²SCAN+rVV10 without spin, then relaxed each glass's atoms and volume at 0 K. Springs kept the hot anions from pairing. So fast a quench leaves more disorder than a real glass has, and the composition may really crystallise or unmix.", "cell": "Number 1 of 6. One cell's values scatter about the glass's.", "atoms_in_the_cell": {"Ba": 6, "O": 64, "Zr": 29}, "structure": {"method": "A learned potential's quench, last relaxed in r²SCAN+rVV10 by our DFT code.", "cubic_cell_side_angstrom": 11.331, "positions_angstrom": {"Ba": [[10.32, 10.88, 3.02], [9.96, 0.41, 7.21], [8.35, 6.49, 1.69], [9.47, 2.86, 0.99], [1.48, 8.68, 11.03], [1.12, 5.65, 3.22]], "O": [[5.39, 2.45, 3.48], [10.06, 9.9, 9.2], [4.76, 3.31, 6.97], [7.82, 3.96, 2.88], [4.34, 7.31, 10.76], [2.02, 2.02, 7.3], [9.95, 2.76, 5.95], [8.95, 1.38, 9.7], [4.35, 4.62, 10.42], [7.62, 4.36, 8.41], [2.56, 8.01, 8.8], [7.07, 11.24, 8.0], [8.13, 7.3, 4.2], [5.31, 8.98, 8.52], [2.04, 10.27, 4.35], [6.21, 8.23, 0.98], [10.14, 2.6, 3.43], [4.78, 8.02, 3.55], [1.55, 2.91, 2.75], [7.66, 7.79, 8.46], [3.11, 5.55, 1.59], [3.04, 8.64, 1.72], [11.05, 8.73, 4.35], [0.46, 0.77, 5.21], [8.13, 9.37, 2.64], [0.87, 4.21, 5.87], [0.21, 1.0, 9.37], [5.8, 0.38, 0.26], [5.69, 10.38, 2.82], [4.09, 2.85, 1.3], [10.65, 7.21, 9.89], [4.06, 0.4, 4.38], [2.64, 2.42, 4.96], [7.16, 6.11, 10.75], [2.9, 2.19, 10.32], [3.29, 10.59, 10.1], [10.44, 5.77, 4.91], [6.57, 10.16, 5.31], [8.0, 4.57, 5.77], [4.25, 0.24, 7.19], [5.8, 5.72, 2.13], [3.46, 6.06, 7.05], [3.61, 5.05, 4.74], [8.83, 9.14, 6.59], [9.24, 6.37, 7.17], [2.22, 7.4, 4.57], [6.95, 3.43, 0.31], [7.16, 9.71, 10.43], [7.89, 1.11, 3.38], [6.01, 2.08, 9.34], [5.6, 6.07, 8.64], [10.37, 5.28, 0.72], [0.84, 3.53, 10.98], [6.98, 1.73, 5.8], [1.69, 10.39, 7.13], [0.05, 10.68, 0.73], [3.19, 0.27, 1.85], [6.14, 7.51, 5.99], [3.52, 8.79, 6.26], [8.57, 0.05, 0.51], [11.26, 8.01, 6.93], [1.86, 5.94, 10.61], [2.41, 4.39, 8.52], [10.97, 4.18, 8.57]], "Zr": [[1.31, 2.63, 9.05], [3.58, 9.92, 3.13], [6.2, 0.63, 4.22], [6.84, 9.32, 7.2], [3.44, 6.14, 9.08], [4.05, 6.94, 5.35], [6.25, 7.81, 10.13], [2.77, 4.09, 0.19], [3.84, 0.73, 11.28], [3.42, 9.67, 8.19], [10.31, 11.29, 10.57], [5.99, 3.79, 2.02], [6.35, 4.41, 9.94], [3.35, 2.02, 3.06], [10.27, 4.62, 6.64], [6.69, 8.64, 3.99], [2.96, 4.06, 6.46], [11.29, 5.33, 10.33], [5.67, 1.66, 7.41], [0.45, 2.62, 4.6], [7.21, 5.86, 7.19], [9.79, 8.1, 8.37], [8.36, 2.94, 4.53], [7.01, 10.15, 1.14], [9.77, 7.59, 5.31], [2.53, 0.53, 5.93], [7.23, 0.52, 9.98], [4.42, 7.09, 1.47], [1.4, 8.82, 5.69]]}}, "density": {"method": "The volume that VASP's r²SCAN+rVV10 gave after the learned potential's quench.", "known_error": "It was 4% from the measured density (root mean square) in 45 oxide glasses and dense films.", "g_per_cm3": 5.13}, "thermal_conductivity": {"method": "Calculated by the harmonic theory of Allen and Feldman, in r²SCAN+rVV10 without spin, by our plane-wave PAW DFT code. That relaxed the cell's atoms again at its volume, to 0.003 eV/Å, and found its force constants by perturbation theory, at 500 eV and Γ. They were interpolated to 4×4×4 wavevectors, with the long-ranged forces of the Born charges. A mode's diffusivity sums its couplings to the others by the heat flux, and we gave that sum's delta function a Gaussian's standard deviation of 1.1 meV, which is four spacings of the lower half of the modes. The modes have Bose–Einstein statistics, and the structure is frozen at every temperature. Anharmonicity, the long free paths of sound waves, any electrons' heat and a film's interfaces are left out.", "known_error": "It usually reads low, and it failed its check on films. For about 55 bulk oxide glasses at room temperature, it gave a median 0.8 of the measured value, and 0.65 to 1.1 for eight in ten. About a quarter of those were measured as diffusivities, which we multiplied by our own heat capacities. For 19 oxide and nitride films the median was 0.8 too, but that range was 0.5 to 1.6, and it predicted the changes between one laboratory's films no better than assuming none. In–Zn and In–Ga–Zn oxides read 0.45 to 0.75, and no oxide of Hf or Zr could be checked. Other temperatures are nearly unchecked, and the cold values can be much lower still, as Si₃N₄'s was at 100 K.", "at_300_k_w_per_m_k": 0.758, "along_x_y_and_z_at_300_k_w_per_m_k": [0.694, 0.806, 0.774], "by_temperature_w_per_m_k": {"100 K": 0.387, "150 K": 0.533, "200 K": 0.636, "250 K": 0.708, "300 K": 0.758, "400 K": 0.819, "500 K": 0.852, "600 K": 0.872}}, "dielectric_response": {"method": "Perturbation theory in r²SCAN+rVV10 by our DFT code, on a shifted 2×2×2 mesh, with the ions' part from the harmonic modes at Γ. One soft mode can dominate that part in a cell.", "known_error": "These weren't themselves checked against measurements. In 356 oxide cells both constants were a median 2% above those of a method in VASP, whose static constant erred by about 25% against measured oxides. That one was 1.6 to 1.8 times too high for five of nine films with much La or Zr, and only 0.4 to 0.6 of the four highest measured constants, those of Nb₂O₅, SrTa₂O₆, LaLuO₃ and a bismuth borate.", "electronic_dielectric_constant": 4.12, "static_dielectric_constant": 17.9, "mean_born_charges_e": {"Ba": 2.84, "O": -2.49, "Zr": 4.91}}, "run_times": ["r²SCAN+rVV10 relaxation, perturbation theory with a field and Allen–Feldman sums in our DFT code (99 atoms): 570 s on 16 vCPUs (AMD EPYC)."]}